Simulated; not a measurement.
{"formula": "PbMn(SeO4)2", "space_group": "R32", "property": "Bader charges", "method": {"name": "r²SCAN+U (U = 1.7 eV on Mn), with Bader's analysis of the density", "program": "our DFT code", "known_error": "In our tests on over 100 crystals, our DFT code's and VASP's mean charges of an element differed by 0.01 e in the median, and by about 0.3 e at most, in perchlorates, where our DFT code's match a calculation with all the electrons."}, "notes": ["A Bader charge is not an oxidation state: in a salt it's usually smaller, and in an alloy it also counts how the atoms share the space.", "Our own script averages the atoms' charges, and gives any maximum of the density on a bond between two like atoms of a non-metal or metalloid to those atoms.", "The values leave out spin–orbit coupling.", "The remaining notes are on the crystal's structure and ground state.", "In our tests on oxides of divalent Mn or Ni, the gap in r²SCAN with a U was mostly too narrow, by up to 1.8 eV.", "With spin–orbit coupling a gap in r²SCAN+U is usually too narrow, so it needn't be nearer the real one than the gap without.", "r²SCAN+U can choose the wrong magnetic order, or give one to a crystal that really has none."], "caution": "The crystal's structure or ground state is in some doubt; see the notes after the results.", "structure": {"cell": {"a": 4.971, "c": 22.818}, "sites": [["Pb", "3a", 0, 0, 0], ["Mn", "3b", 0, 0, 0.5], ["Se", "6c", 0, 0, 0.2497], ["O", "6c", 0, 0, 0.3222], ["O", "18f", 0.001, 0.3173, 0.2286]], "relaxed_in": "r²SCAN+U (U = 1.7 eV on Mn)", "starting_structure": "a calculated one from the Alexandria database"}, "values": {"mean_charges_e": {"Pb": 1.54, "Mn": 1.64, "Se": 2.94, "O": -1.13}, "mean_basin_volumes_Å3": {"Pb": 21.3, "Mn": 10.9, "Se": 8.1, "O": 14.3}}, "ground_state": {"method": "r²SCAN+U", "program": "our DFT code", "energy_above_hull_meV_per_atom": 95, "magnetic_order": "ferromagnetic", "kind_of_order_is_decided_in_this_method": false}, "notes_on_the_results": {"notes": ["The remaining notes are on the crystal's structure and ground state.", "The magnetic order is undecided, since the lowest states are too close to rank with confidence.", "The gap depends on the order: in r²SCAN+U and on the same k-points, another state, with opposed spins and no net moment, has a gap that is 0.13 eV wider."]}, "run_times": {"this_property": ["Our DFT code, r²SCAN+U single point with Bader charges (12 atoms, 256 k-points, spin-polarised): 98 s on 4 vCPUs (Intel Xeon)."]}}